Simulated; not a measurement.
{"formula": "UFeGa", "space_group": "P-62m", "property": "phonon-limited electrical resistivity", "method": {"name": "An attempt at harmonic phonons and their coupling to each spin's electrons by linear response in PBEsol, without spin–orbit coupling", "program": "dft", "known_error": "It leaves out magnons and disorder of the spins, and in our tests it gave 0.24 to 0.79 times the measured resistivities of seven magnets that are ordered at 300 K, and Fe's current a polarisation of 21%, against 77% measured in a film (arXiv:2412.20531), but no crystal in those tests has f electrons among its bands."}, "notes": ["It's in PBEsol since we don't run r²SCAN's linear response on magnets.", "The remaining notes are on the crystal's structure and ground state.", "A real form can lie above another if it is made at high pressure or temperature. DFT can also misrank two forms, as r²SCAN puts rutile above anatase, and hcp Co above bcc.", "r²SCAN puts the magnetic metals Cr, Fe and Co too low in energy beside many of their compounds, so one that has been made can seem unstable, most of all where that element is among its competing phases.", "A partly filled 5f shell has several states in r²SCAN, and a calculation can end in one that is up to 0.1 eV per atom above the lowest, with another gap and another ranking of the magnetic orders. In our tests, r²SCAN's volumes for metals with moments on uranium ran from 4% too small to 7% too large.", "DFT can miss strong correlation in the 5f bands of uranium, so the real states at the Fermi level may be quite different.", "r²SCAN can give a metal moments that are too large, or that the real one lacks, and can choose the wrong order."], "caution": "Some of these results are doubtful; see the notes after them.", "values": {"resistivity_300K_microohm_cm": null}, "structure": {"cell": {"a": 6.574, "c": 4.136}, "sites": [["U", "3f", 0.4301, 0, 0], ["Fe", "1a", 0, 0, 0], ["Fe", "2d", "1/3", "2/3", 0.5], ["Ga", "3g", 0.7661, 0, 0.5]], "relaxed_in": "r²SCAN", "starting_structure": "a calculated one from the Materials Project"}, "ground_state": {"method": "r²SCAN", "program": "dft", "energy_above_hull_meV_per_atom": 132, "magnetic_order": "ferrimagnetic"}, "notes_on_the_results": {"notes": ["No value is given. PBEsol loses or turns 74% of its moments, so the response would be of another state than the ground state's. Either state may be the real one. PBEsol treats the f electrons of U as ordinary band electrons, which is wrong where they are nearly localised.", "In PBEsol it has an imaginary harmonic phonon, of 10.2i meV at Γ. In this magnetic order the crystal may distort, or be held by its atoms' own motion, or the functional may be wrong. In that phonon, Fe has 100% of the atoms' mean square displacement. Of the mean square motion between Fe and its nearest neighbours (U and Ga), 23% is along the bonds and the rest across them. The run stops at the first phonon past about 2.5i meV, so any that it hadn't reached may be more strongly imaginary.", "The run wasn't on the structure given, but on the one to which it relaxes again in PBEsol.", "The remaining notes are on the crystal's structure and ground state.", "The crystal lies 132 meV per atom above another structure of this formula, one from Alexandria in space group C2/m.", "The ground state's moments on uranium are the spins alone, without the orbital moments that spin–orbit coupling brings. The real moments on uranium, and their order, may be quite different, and in many such metals they vanish.", "In its magnetic order, a distortion strains the crystal by up to 0.5% and shifts atoms by up to 0.06 Å, which is averaged out in the structure that is given."]}, "run_times": {"this_property": ["PBEsol single point, 2 runs (9 atoms, spin-polarised): 17 s (60 k-points) and 91 s (648 k-points) on 4 vCPUs (Intel Xeon).", "PBEsol relaxation (9 atoms, 240 k-points, spin-polarised, 18 steps): 11 min on 16 vCPUs (AMD EPYC).", "PBEsol DFPT electron–phonon coupling with its ground state and Boltzmann resistivity, stopped early after an imaginary phonon (9 atoms, 243 k-points, 9-point q-mesh, spin-polarised): 4.3 min on 60 vCPUs (Intel Xeon).", "Together these used 7.3 vCPU-hours."]}}